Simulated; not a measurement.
{"property": "migration barrier of a dopant or an impurity", "host": "BN", "host_structure": "zinc-blende", "guest": "Zr", "defect": "interstitial Zr", "charge": 4, "unpaired_electrons": 0, "choice_of_charge": "A rough first look in r²SCAN tried the charges +4, +3 and +2. This one was taken as the lowest of those over part of the gap. It needn't be the stable one at a given Fermi level.", "definition": "The highest point of the lowest path that was found on which the guest can travel without end in at least one direction, counted from the defect's lowest form (a form is a relaxed local minimum), at a fixed charge and spin. As for diffusion in equilibrium, the path needn't pass through that form, though a guest that starts there has to get out of it first. The guest may take a host atom's site while that atom stays beside it (within 3.3 Å for the lowest form, unless the path has a lower one, and about 4.7 Å on the way, or 0.3 Å more in the larger cell). It leaves out the energy to form the defect, and any trapping at others.", "method": "Plane-wave PAW DFT in our DFT code, on the host's r²SCAN lattice, with the supercell fixed and all atoms free. Forms were relaxed from many starts and joined by climbing-image elastic bands, in r²SCAN at 420 eV, in 128 sites with one mean-value k-point. The search then went on from its low forms and hops in 432 sites with the Γ point. In all it took 119 relaxations and 107 bands in r²SCAN. r²SCAN's barrier is from single points on the deciding structures, at 520 eV with one mean-value k-point. HSE06's adds to each of those the change from r²SCAN to HSE06 in the 128-site cell, where both relaxed the forms and the bands. HSE06 had no search of its own. The barrier has no spin polarisation. Single points at 420 eV, with the searches' k-points, then tested the lowest form and the highest saddle against r²SCAN's triplet and, if that lay under 2.5 eV above, against a start with opposite spins. Warnings about magnetism can come from those. A charged cell has a uniform background, and no correction, which would nearly cancel in a barrier. There is no zero-point, thermal, spin–orbit or added dispersion term.", "known_errors": "Against measured barriers of interstitials, r²SCAN missed 13 in covalent semiconductors, mostly silicon, by 0.11 eV on average (at worst 0.75 too low); 5 of H, Li and He in TiO₂, SnO₂ and In₂O₃ by 0.42 eV on average (at worst 1.15 too low); and 10 loosely measured ones, most in nitrides, by 0.43 eV on average (at worst 1.15 too low). HSE06 did about as well. None was of a halogen or in HfO₂, ZrO₂ or Al₂O₃, and a measured barrier can include trapping or be along a harder direction. The search can miss a lower form or path. A second one, with other random starts and twice the effort, moved 3 of 97 barriers by over 0.1 eV. VASP, on the same structures, came within 0.02 eV of 18 r²SCAN barriers of closed-shell defects in hosts with a gap, on average, and 0.11 at worst.", "doubts": ["Some of these results are doubtful; see the notes after them."], "migration_barrier_eV": {"r2SCAN": 3.83, "HSE06": 3.87}, "r2SCAN_barrier_is_for_travel": "in all three dimensions", "directions": {"about": "These are r²SCAN's as relaxed, and those by extent count from form A. Directions and planes are in the conventional cell, and stand for their equivalents, which together may span more dimensions than one path does. All but the lowest had a lighter search, and so are upper bounds.", "r2SCAN_barriers_by_extent_of_travel_eV": {"in all three dimensions": 3.86}, "if_it_never_rests_on_a_host_site": {"r2SCAN_barrier_eV": 1.79, "from_a_form_whose_r2SCAN_energy_is_eV": 2.99, "which_is": "Zr between the sites. Nearest to the guest are 3 N at 1.89 Å, 3 B at 2.15 Å, 4 N at 2.23 to 2.32 Å and 1 B at 2.35 Å."}}, "path": {"about": "Structures and energies here are r²SCAN's as relaxed, before the final single points, and energies count from form A. A letter stands for all of a form's copies by symmetry, and a hop may be taken either way. Up to five of the lowest forms are listed, with those on the path. Other atoms than those named may lie well off their sites.", "forms": {"A": {"r2SCAN_energy_eV": 0.0, "is": "Zr on a site of B, with a displaced B atom 3.2 Å from it. Nearest to the guest are 4 N at 1.87 to 1.93 Å."}, "B": {"r2SCAN_energy_eV": 0.32, "is": "Zr 0.6 Å from a site of B, with a displaced B atom 2.3 Å from it. Nearest to the guest are 3 N at 1.86 to 1.93 Å, 1 N at 2.20 Å and 2 B at 2.27 Å."}, "C": {"r2SCAN_energy_eV": 2.99, "is": "Zr between the sites. Nearest to the guest are 3 N at 1.89 Å, 3 B at 2.15 Å, 4 N at 2.23 to 2.32 Å and 1 B at 2.35 Å."}, "D": {"r2SCAN_energy_eV": 3.86, "is": "Zr 1.0 Å from a site of N. Nearest to the guest are 1 N at 1.72 Å, 2 B at 2.05 to 2.12 Å and 2 N at 2.06 Å."}}, "hops": [{"hop": 1, "between": ["A", "B"], "largest_moves": "B by 2.5 Å and Zr by 0.6 Å", "r2SCAN_energies_along_it_eV": [0.0, 1.0, 2.68, 2.98, 1.14, 0.48, 0.32]}, {"hop": 2, "between": ["C", "B"], "largest_moves": "B by 1.5 Å and Zr by 1.0 Å", "r2SCAN_energies_along_it_eV": [2.99, 3.36, 3.86, 3.1, 2.02, 0.77, 0.32], "is_the_highest": true}], "a_sequence_of_hops_that_repeats": [1, 2, 2, 1], "at_the_highest_saddle": "Nearest to the guest are 6 N at 1.87 to 2.32 Å and 4 B at 2.16 to 2.28 Å."}, "r2SCAN_as_relaxed_by_sites_in_the_supercell_eV": {"128": 3.89, "432": 3.86, "128, for the larger cell's form and saddle": 3.99}, "structures": {"about": "The cells are the host's r²SCAN ones. The atoms are those within 4.5 Å of the guest, in Å from it, as r²SCAN relaxed them. The saddle needn't lie beside the lowest form.", "space_group": "F-43m (216)", "conventional_cell_ang": [[3.61, 0.0, 0.0], [0.0, 3.61, 0.0], [0.0, 0.0, 3.61]], "supercell_ang": [[0.0, 10.829, 10.829], [10.829, 0.0, 10.829], [10.829, 10.829, 0.0]], "lowest_form": ["Zr 0.00 0.00 0.00", "N 1.08 1.08 -1.08", "N -1.14 1.05 1.14", "N 1.05 -1.14 1.14", "N -1.14 -1.14 -1.05", "B 1.84 1.84 0.02", "B -0.02 1.84 -1.84", "B 1.84 -0.02 -1.84", "B -0.06 1.84 1.93", "B 1.84 -0.06 1.93", "B 1.84 -1.93 0.06", "B -1.93 1.84 0.06", "B -0.06 -1.93 -1.84", "B -1.93 -0.06 -1.84", "B -1.93 0.13 1.93", "B 0.13 -1.93 1.93", "B -1.93 -1.93 -0.13", "N 2.66 0.85 0.95", "N 0.85 2.66 0.95", "N 2.66 -0.95 -0.85", "N -0.95 2.66 -0.85", "N 0.85 -0.95 -2.66", "N -0.95 0.85 -2.66", "N 0.85 0.85 2.77", "N 0.85 -2.77 -0.85", "N -2.77 0.85 -0.85", "N -2.74 -0.99 0.99", "N -0.99 -0.99 2.74", "N -0.99 -2.74 0.99", "B -1.86 -1.86 1.86", "B -0.05 3.58 0.05", "B 3.58 -0.05 0.05", "B -0.05 -0.05 -3.58", "B 0.01 0.01 3.74", "B 0.01 -3.74 -0.01", "B -3.74 0.01 -0.01", "N 2.71 2.71 -0.86", "N 0.86 2.71 -2.71", "N 2.71 0.86 -2.71", "N 2.70 -0.96 2.81", "N -0.96 2.70 2.81", "N 2.70 -2.81 0.96", "N -2.81 2.70 0.96", "N -2.81 -0.96 -2.70", "N -0.96 -2.81 -2.70", "N -2.82 0.88 2.82", "N 0.88 -2.82 2.82", "N -2.82 -2.82 -0.88", "B 1.77 3.60 -1.77", "B 3.60 1.77 -1.77", "B 1.77 1.77 -3.60", "B 3.57 1.76 1.87", "B 1.76 3.57 1.87", "B 3.57 -1.87 -1.76", "B -1.87 3.57 -1.76", "B -1.87 1.76 -3.57", "B 1.76 -1.87 -3.57", "B 1.78 1.78 3.69", "B -3.69 1.78 -1.78", "B 1.78 -3.69 -1.78", "B 3.60 -1.87 1.87", "B -1.87 3.60 1.87", "B -1.87 -1.87 -3.60"], "highest_saddle": ["Zr 0.00 0.00 0.00", "N -0.77 -0.04 1.70", "N 1.82 -0.36 -0.42", "N -0.40 1.84 -0.65", "N -0.45 -2.01 -0.51", "B -1.87 0.62 0.89", "B 0.25 1.18 -1.82", "B 1.51 -1.57 0.26", "B -1.42 -1.12 -1.40", "N -0.44 -0.09 -2.27", "N -2.29 -0.13 -0.36", "N 1.29 1.57 1.30", "B 0.39 0.78 2.40", "B 2.42 0.74 0.49", "B 0.46 2.62 0.41", "N 1.38 -1.95 1.53", "B -1.48 -1.12 2.44", "B 2.45 -1.12 -1.50", "N 1.43 1.70 -2.31", "B -1.36 -2.87 0.49", "B 0.47 -2.89 -1.40", "N -2.38 1.76 1.44", "N 1.40 -1.96 -2.28", "N -2.28 -1.97 1.41", "B -1.42 2.66 -1.41", "B 0.50 -1.06 -3.19", "B -3.23 -1.11 0.53", "B 2.32 -1.01 2.37", "N 1.33 -0.14 3.21", "N 3.23 -0.15 1.43", "B -3.20 0.80 -1.34", "B -1.42 0.81 -3.21", "N -2.28 1.68 -2.26", "N 3.19 1.66 -0.44", "N -0.48 1.70 3.23", "B 2.30 2.60 -1.34", "B 0.42 -2.88 2.33", "N -0.46 3.45 1.35", "N -2.27 -1.95 -2.25", "B -1.37 2.61 2.32", "N 1.38 3.49 -0.45", "N -0.48 -1.96 3.22", "N 3.26 -2.05 -0.46", "B 2.43 -3.08 0.38", "N 3.23 -0.15 -2.31", "N -0.44 -3.74 1.37", "B 2.31 0.75 -3.21", "N 1.38 -3.78 -0.45", "N -2.35 -0.16 3.28", "B 2.27 2.57 2.29", "B -3.28 0.73 2.40", "B -3.22 2.61 0.47", "N -2.28 3.48 -0.44", "B 0.42 2.67 -3.24", "N -0.47 3.53 -2.29", "B 0.44 -1.05 4.12", "N 1.37 -0.14 -4.06", "B 4.14 -1.06 0.49", "N -4.09 -0.16 1.41", "B 4.11 0.76 -1.35", "N -2.25 -3.75 -0.43", "N -0.44 -3.77 -2.26", "N -4.08 1.67 -0.42", "N -0.46 1.68 -4.07", "B -1.39 0.76 4.14", "B -1.34 -2.87 -3.16", "B -3.18 -2.87 -1.32"]}, "notes_on_the_results": {"doubts": ["In r²SCAN a form with the displaced host atom further from the guest, or the host further rearranged, lies up to 0.6 eV below the lowest compact form. It isn't the zero here, so the barrier may be too low by that much, or the defect may break up before it travels."]}, "warnings_in_any_run_including_those_set_aside": {"cutoff_below_recommended": "The cutoff of 420 eV is below the recommended 500 eV.", "changed_orbitals": "An atom's p, d or f electrons moved to other orbitals or atoms between two SCF runs.", "lost_moment": "An atom or the cell lost its initial magnetic moment.", "neb_electronic_states": "The barrier may be based on energies from two different electronic states.", "neb_end_point": "The last end point has a residual force of 0.201 eV/Å, so the barrier from this end point is underestimated."}, "run_times": ["a first look at one charge, with several r²SCAN relaxations side by side, in our DFT code (129 atoms): 210 s on 16 vCPUs (AMD EPYC).", "a stretch of the search, which is many r²SCAN relaxations and elastic bands, in our DFT code, 2 runs (129 to 433 atoms): 5,842 to 6,389 s each on 16 vCPUs (AMD EPYC).", "r²SCAN single point, in our DFT code, 2 runs (129 atoms): 17 to 26 s each on 16 vCPUs (AMD EPYC).", "r²SCAN single point, at the higher cutoff and on the finer mesh, in our DFT code, 4 runs (433 atoms): 64 to 72 s each on 16 vCPUs (AMD EPYC).", "relaxations in r²SCAN and then in HSE06, in our DFT code (129 atoms): 58 s on 16 vCPUs (AMD EPYC).", "elastic bands in r²SCAN and then in HSE06, with their ends' relaxations, in our DFT code, 3 runs (129 atoms): 225 to 333 s each on 16 vCPUs (AMD EPYC).", "HSE06 single point, in our DFT code (129 atoms): 38 s on 16 vCPUs (AMD EPYC).", "r²SCAN single points that test a closed shell against spin-polarised states, in our DFT code, 3 runs (129 to 433 atoms): 42 to 218 s each on 16 vCPUs (AMD EPYC)."]}